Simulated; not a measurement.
{"formula": "Ru2GaB2", "space_group": "I4/mmm", "property": "Bader charges", "method": {"name": "r²SCAN, with Bader's analysis of the density", "program": "our DFT code", "known_error": "In our tests on over 100 crystals, our DFT code's and VASP's mean charges of an element differed by 0.01 e in the median, and by about 0.3 e at most, in perchlorates, where our DFT code's match a calculation with all the electrons."}, "notes": ["A Bader charge is not an oxidation state: in a salt it's usually smaller, and in an alloy it also counts how the atoms share the space.", "Our own script averages the atoms' charges, and gives any maximum of the density on a bond between two like atoms of a non-metal or metalloid to those atoms.", "Electrons between the atoms, as in an electride, count as an atom's unless the density has a maximum there."], "structure": {"cell": {"a": 2.907, "c": 12.76}, "sites": [["Ru", "4e", 0, 0, 0.3768], ["Ga", "2a", 0, 0, 0], ["B", "4d", 0, 0.5, 0.25]], "relaxed_in": "r²SCAN", "starting_structure": "a calculated one from the Alexandria database"}, "values": {"mean_charges_e": {"Ru": -0.3, "Ga": 0.36, "B": 0.12}, "mean_basin_volumes_Å3": {"Ru": 14.6, "Ga": 11.3, "B": 6.7}}, "ground_state": {"method": "r²SCAN", "program": "our DFT code", "energy_above_hull_meV_per_atom": 70, "magnetic_order": "none"}, "run_times": {"this_property": ["Our DFT code, r²SCAN single point with Bader charges (5 atoms, 1,600 k-points): 13 s on 4 vCPUs (AMD EPYC)."]}}